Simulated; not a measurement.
{"property": "capture of carriers at a defect's level", "host": "3C-SiC", "formula": "SiC", "space_group": "F-43m", "defect": "Fe on a site of Si", "symbol": "Fe_Si", "level": "(0/-1)", "series": ["Capture at the levels of Fe_Si in 3C-SiC", "Capture at the (0/-1) level of Fe_Si in 3C-SiC, alone and with a neighbouring defect", "Capture at the (0/-1) level of defects on a site of Si in 3C-SiC", "Capture at the (0/-1) level of Fe on a group-IV site, in several hosts"], "method": "Every value is calculated by DFT, and not measured, in our plane-wave PAW DFT code. Each is under its method's name: the screened hybrid HSE06; DD-r²SCAN, which is r²SCAN with a share of 1/ε∞ = 0.153 of unscreened exact exchange; the middle-range hybrid HISS; or plain r²SCAN, whose gap is too narrow. The cell has 216 sites, on r²SCAN's lattice, with a shifted 2×2×2 k-mesh and smooth cutoffs centred on 390 eV (HSE06 and HISS) and 510 eV (DD-r²SCAN and r²SCAN). Each charge's start came from a search of many sites, shapes and spins in r²SCAN and HSE06. HSE06 relaxed those starts. To find two states that a downhill path joins, one charge's structure is then given the other charge and relaxed. Each method relaxed both states at those spins, and followed each along the line through the minima, with closed shells kept unpolarised. Lower electronic states were searched for at both minima's structures, and not at the other points. The points take a looser SCF tolerance than the default, which moved a test's energy by under 0.2 meV. Where the carrier leaves its orbital on the defect, the difference of the two curves is extended as a straight line. Levels have Kumagai and Oba's correction (Phys. Rev. B 89, 195205), and count from that method's own band edges. The ions beyond the cell are added, as a second vibration that a point charge displaces, to the relaxation energies, Huang–Rhys factors, light, barriers and cross-sections. Cross-sections follow Alkauskas, Yan and Van de Walle (Phys. Rev. B 90, 075202), on each method's anharmonic curves. All take HSE06's electron–phonon coupling with the bands within 26 meV of the edge, uncorrected for the cell's charge, and a point charge's Sommerfeld factor at HSE06's harmonic mean mass. That analysis is by our own code. There is no spin–orbit coupling, dispersion term, vibrational entropy or narrowing of the gap by vibrations.", "lab_check": {"result": "This kind missed most of the marks that were set before it was compared with measurements. Only its levels passed. The figures are HSE06's, mostly for Si, Ge and GaN, and no gate oxide or silicon nitride was checked.", "levels": "Passed in HSE06 and DD-r²SCAN, and missed in the other two. 55 of 57 were found, and missed by 0.13 eV on average (10% of the gap), and by up to 0.67. DD-r²SCAN's missed by 0.13, HISS's by 0.18 and r²SCAN's by 0.28. Differences within a host missed by 0.14 eV, which is 90% of their mean size, though those over 0.2 eV had the right sign in 93% of pairs. The only three in oxides (Ga₂O₃ and ZnO) were all about 0.4 eV too shallow (34 to 71% of their depth). HSE06's gaps of GaN and AlN are 8% too narrow, and the other hybrids' 5 to 16% too wide. Oxides' gaps may be further off.", "relaxation_energies": "Missed. 20 were too large by 0.17 eV on average (53% of the measured mean), as an offset and not a factor, and the other hybrids' were larger still. In GaN about 0.07 eV of that comes from how the measured ones are defined. Changes within a host were good to 28%, and those over 0.1 eV had the right sign in 96% of pairs. Ten phonon energies were 37% too low, largely as they leave out the ions beyond the cell.", "light": "Missed. All 16 energies were too low, by 0.45 eV on average (17%; DD-r²SCAN's missed by 12% and HISS's by 11%) and by up to 1.3 in ZnO, though changes over 0.2 eV within a host all had the right sign. Ten widths in GaN were within 11% on average, but their order was unreliable.", "cross_sections": "Missed badly. 30 of 44 got a value. The 16 that release under three times their relaxation energy were off by a median factor of 10, and by up to 10⁵. The other 14 were off by a median factor of about 6,000, and by up to 10¹⁰ or more, nearly all too low, as were all 7 at attractive centres.", "barriers": "Missed. The cross-sections' own had a value for only 11, which missed by 0.02 eV on average, or as much as their size. Of the 16 classical barriers on the curves, 8 were under 0.1 eV, and the rest were 0.12 to 2.3 eV. So a high barrier or a small cross-section here doesn't show that the real capture is slow."}, "known_error": "A random sample, of 69 levels of 25 defects, was repeated in HSE06 in a cell about twice as large, at one k-point. In gaps over 2 eV the levels moved by 0.3% of the gap on average, the relaxation energies by 1.5% of their mean and the barriers by 5% of theirs. In narrower gaps those were 1.3%, 7% and 27%, the last mostly in a few cases. Cross-sections typically moved under twofold, but at worst by over 10⁵ (in Ge). By the later, fuller set of those repeats, about one in nine distances between the minima, and one in seven Huang–Rhys factors, moved by 10% or more. Searching 26 crossings in all coordinates changed their barriers by about 20% of their mean, and lowered 5 by over 0.1 eV. In a small cell, VASP's HSE06 repeated 172 sums of the two relaxation energies to 0.3% of their mean in the wider gaps, and to 0.5% in the narrower. In one more it ended in another electronic state, and was 55% higher. A barrier that rests on an extended curve is rough. Searching 47 defects again, with three times the random moves, found a state that was over 0.1 eV lower at 5 of their 154 stable charges (3%), all in oxides.", "definitions": "Q is the mass-weighted distance along the straight line from the higher charge's minimum (x = 0) to the lower's (x = 1). A charge's relaxation energy is its energy at the other's structure above its own minimum. Its phonon energy is from the cell's curvature along Q about that minimum, and its Huang–Rhys factor counts the phonons in its relaxation. A barrier on the curves is the least classical energy at which the two states meet, with the carrier at its band's edge. Tunnelling or a crossing off the line can make a real activation energy far lower, and a repulsive centre's field adds to it. Marcus's is (released − λ)²/4λ, for the mean relaxation energy λ, where the two are within twofold. A capture is inverted if it releases more than the final charge's relaxation energy. Light's energies are vertical ones, between the level and that band's edge. They're given where they lie in the gap and both charges keep the carrier on the defect, and don't show that it glows. A width is at half height, for a Gaussian. It takes one vibration along the line for all those in the cell, and so is narrower than they would give wherever soft and stiff ones both take part. A cross-section is for direct capture by many phonons alone, into one final structure, and is the coefficient over √(3kT/m), with the density-of-states mass. It leaves out capture through excited or hydrogen-like states, other vibrations, Auger capture and light, so a real one can be far larger. The carrier is taken to be in its band, though many oxides trap holes by themselves. A host's atom between the sites, with an empty site beside it, has sometimes just swung aside by about 1 Å, with its bonds whole. A small v is a vacancy.", "band_gap_eV": {"HSE06": 2.23, "DD-r²SCAN": 2.6, "HISS": 2.75, "r²SCAN": 1.72}, "level_above_valence_band_eV": {"HSE06": 0.97, "DD-r²SCAN": 1.12, "HISS": 1.09, "r²SCAN": 0.92}, "distance_between_the_minima_u½Å": {"HSE06": 0.62, "DD-r²SCAN": 0.62, "HISS": 0.65, "r²SCAN": 0.72}, "longest_move_of_an_atom_Å": {"HSE06": 0.05, "DD-r²SCAN": 0.05, "HISS": 0.05, "r²SCAN": 0.05}, "part_of_each_relaxation_energy_from_ions_beyond_the_cell_eV": 0.08, "states": [{"charge": 0, "net_spin_μB": 4, "structure_in_HSE06": "One Fe lies on a 4-fold site of Si, with 4 C at 1.98 to 1.99 Å.", "relaxation_energy_eV": {"HSE06": 0.27, "DD-r²SCAN": 0.28, "HISS": 0.31, "r²SCAN": 0.26}, "phonon_energy_meV": {"HSE06": 64, "DD-r²SCAN": 65, "HISS": 67, "r²SCAN": 55}, "Huang_Rhys_factor": {"HSE06": 3.7, "DD-r²SCAN": 3.7, "HISS": 4.1, "r²SCAN": 4.0}}, {"charge": -1, "net_spin_μB": 5, "structure_in_HSE06": "One Fe lies on a 4-fold site of Si, with 4 C at 2.01 Å.", "relaxation_energy_eV": {"HSE06": 0.29, "DD-r²SCAN": 0.3, "HISS": 0.33, "r²SCAN": 0.3}, "phonon_energy_meV": {"HSE06": 69, "DD-r²SCAN": 69, "HISS": 71, "r²SCAN": 60}, "Huang_Rhys_factor": {"HSE06": 3.8, "DD-r²SCAN": 3.8, "HISS": 4.1, "r²SCAN": 4.3}}], "electron_capture": {"reaction": "Fe_Si(0) + e⁻ → Fe_Si(-1)", "centre": "neutral", "energy_released_eV": {"HSE06": 1.26, "DD-r²SCAN": 1.49, "HISS": 1.66, "r²SCAN": 0.8}, "Marcus's_barrier_eV": {"HSE06": 0.84, "DD-r²SCAN": 1.25, "HISS": 1.42, "r²SCAN": 0.25}, "emitted_light_eV": {"HSE06": 0.97, "DD-r²SCAN": 1.19, "HISS": 1.33, "r²SCAN": 0.5}, "its_width_at_0_K_eV": {"HSE06": 0.37, "DD-r²SCAN": 0.37, "HISS": 0.39, "r²SCAN": 0.36}, "absorbed_light_that_frees_the_carrier_eV": {"HSE06": 1.53, "DD-r²SCAN": 1.77, "HISS": 1.97, "r²SCAN": 1.06}, "doubts_on_the_cross_section": "In HSE06 the capture releases over three times its relaxation energy, where one vibration gives far too little, and other routes usually take over. The coupling is that of one of several orbitals of nearly the same energy, so the carrier's own may differ.", "direct_multiphonon_cross_section_at_300_K_cm²": {"HSE06": 7.4e-20, "DD-r²SCAN": 2.1e-21, "HISS": 3.2e-22, "r²SCAN": 3.6e-17}, "its_range_among_the_hybrids_in_decades": 2.4, "in_HSE06": {"coupling_eV_per_u½Å": 0.02, "coupling_taken_at": "Fe_Si(-1)", "Sommerfeld_factor_at_300_K": 1.0, "coefficient_at_300_K_cm³_per_s": 1.5e-12, "cross_section_cm²": {"150 K": 6.5e-20, "450 K": 1.3e-19}, "its_activation_energy_near_300_K_eV": 0.02}}, "hole_capture": {"reaction": "Fe_Si(-1) + h⁺ → Fe_Si(0)", "centre": "attractive", "energy_released_eV": {"HSE06": 0.97, "DD-r²SCAN": 1.12, "HISS": 1.09, "r²SCAN": 0.92}, "barrier_rests_on_an_extended_curve_in": "HSE06, DD-r²SCAN, HISS and r²SCAN", "Marcus's_barrier_eV": {"HSE06": 0.41, "DD-r²SCAN": 0.6, "HISS": 0.48, "r²SCAN": 0.37}, "emitted_light_eV": {"HSE06": 0.69, "DD-r²SCAN": 0.84, "HISS": 0.79, "r²SCAN": 0.66}, "its_width_at_0_K_eV": {"HSE06": 0.35, "DD-r²SCAN": 0.35, "HISS": 0.37, "r²SCAN": 0.32}, "absorbed_light_that_frees_the_carrier_eV": {"HSE06": 1.26, "DD-r²SCAN": 1.41, "HISS": 1.42, "r²SCAN": 1.22}, "doubts_on_the_cross_section": "In HSE06 the capture releases over three times its relaxation energy, where one vibration gives far too little, and other routes usually take over. An attractive centre often captures much faster through its hydrogen-like states.", "direct_multiphonon_cross_section_at_300_K_cm²": {"HSE06": 2.3e-16, "DD-r²SCAN": 3.2e-17, "HISS": 8.8e-17, "r²SCAN": 2.4e-16}, "its_range_among_the_hybrids_in_decades": 0.9, "in_HSE06": {"coupling_eV_per_u½Å": 0.042, "coupling_taken_at": "Fe_Si(0)", "Sommerfeld_factor_at_300_K": 11.0, "coefficient_at_300_K_cm³_per_s": 2.1e-09, "cross_section_cm²": {"150 K": 3.6e-16, "450 K": 2.4e-16}, "its_activation_energy_near_300_K_eV": -0.01}}, "agreement_between_methods": {"the_level_lies": {"in the gap's lower half": "HSE06, DD-r²SCAN and HISS", "in the gap's upper half": "r²SCAN"}, "the_lower_barrier_on_the_curves_is": {"the hole's": "HSE06, DD-r²SCAN and HISS", "the electron's": "r²SCAN"}, "the_electron's_capture_is": {"inverted": "HSE06, DD-r²SCAN, HISS and r²SCAN"}, "the_hole's_capture_is": {"inverted": "HSE06, DD-r²SCAN, HISS and r²SCAN"}, "range_of_λ_among_the_hybrids_as_percent_of_its_mean": 11}, "atoms_in_HSE06": {"orbital_that_takes_the_carrier": "By Löwdin's projections at x = 0.5 and one k-point, which can make like atoms differ, it has 40% on C4 (mostly p), 13% on Fe1 (mostly d), 6% on C1 (mostly p) and 6% on C3 (mostly p), and 6% on the half of the atoms that is furthest from the defect.", "bonds_and_near_distances_that_change_most_Å_from_0_to_-1": ["Si4–C4 1.891 → 1.846", "Si5–C4 1.891 → 1.846", "Si6–C4 1.890 → 1.846", "C2–Si1 1.880 → 1.846", "Si2–C1 1.880 → 1.845", "Si3–C3 1.879 → 1.846"], "columns": "atom | place at x = 0, in Å from the defect's middle | move to x = 1, in Å | moments at x = 0 and 1, in μB | Bader charges likewise", "nearest_atoms": ["C1 | -1.12 -1.12 1.17 | -0.03 -0.03 -0.01 | 0.11 0.13 | -2.55 -2.64", "C2 | 1.17 -1.12 -1.12 | -0.01 -0.03 -0.03 | 0.11 0.13 | -2.54 -2.64", "C3 | -1.12 1.17 -1.12 | -0.03 -0.01 -0.03 | 0.11 0.13 | -2.55 -2.64", "C4 | 1.15 1.15 1.15 | 0.02 0.02 0.02 | -0.15 0.13 | -2.29 -2.64", "Si1 | 0.01 -2.17 -2.17 | 0.01 0.00 0.00 | 0.02 0.03 | 2.85 2.86", "Si2 | -2.17 -2.17 0.01 | 0.00 0.00 0.01 | 0.02 0.03 | 2.85 2.86", "Si3 | -2.17 0.01 -2.17 | 0.00 0.01 0.00 | 0.02 0.03 | 2.85 2.86", "Si4 | -0.03 2.20 2.20 | 0.04 -0.01 -0.01 | 0.01 0.03 | 2.85 2.86", "Si5 | 2.20 2.20 -0.03 | -0.01 -0.01 0.04 | 0.01 0.03 | 2.85 2.86", "Si6 | 2.20 -0.03 2.20 | -0.01 0.04 -0.01 | 0.01 0.03 | 2.85 2.86"]}, "curves_in_HSE06": {"columns": "x | Q in u½Å | the cell's energy in eV above its own minimum, of Fe_Si(0) | of Fe_Si(-1). Brackets mark a point that the curve leaves out, as one charge's electrons are changing their state there or before it, and a dash one that wasn't obtained.", "points": ["-3.77 | -2.34 | 2.593 | (4.354)", "-2.74 | -1.70 | 1.394 | 2.782", "-1.78 | -1.11 | 0.595 | 1.574", "-0.85 | -0.53 | 0.138 | 0.715", "0.00 | 0.00 | 0.000 | 0.213", "0.25 | 0.16 | 0.012 | 0.121", "0.50 | 0.31 | 0.048 | 0.054", "0.75 | 0.47 | 0.109 | 0.014", "1.00 | 0.62 | 0.194 | 0.000", "1.80 | 1.12 | (0.501) | 0.144", "2.63 | 1.64 | – | 0.608", "3.46 | 2.15 | – | 1.409", "4.31 | 2.68 | – | 2.611"]}, "host_crystal": {"primitive_cell_Å": ["2.1783 -2.1783 0.0000", "-2.1783 0.0000 -2.1783", "2.1783 2.1783 0.0000"], "supercell_matrix": [[-3, 0, 3], [-3, 0, -3], [-3, -6, -3]], "nearest_image_Å": 13.1, "means_over_directions_in_r²SCAN": {"optical_permittivity": 6.55, "static_permittivity": 9.86, "mean_longitudinal_optical_phonon_meV": 121}, "masses_of_one_band_and_valley_in_HSE06": {"electron": {"density_of_states": 0.32, "harmonic_mean": 0.28}, "hole": {"density_of_states": 1.7, "harmonic_mean": 0.46}}}, "run_times": ["HSE06 relaxation and search for lower electronic states in our DFT code, 3 runs (216 atoms): 53 to 84 s each on one H100.", "HSE06 in our DFT code: both charges' relaxations, the points of both curves, and the searches for lower electronic states (216 atoms): 619 s on one H100.", "HSE06 relaxation of the perfect supercell, and band edges in the primitive cell, in our DFT code (216 atoms): 14 s on one H200.", "HSE06 electron–phonon couplings with the band edges in our DFT code (216 atoms): 184 s on one H100.", "DD-r²SCAN in our DFT code: both charges' relaxations, the points of both curves, and the searches for lower electronic states (216 atoms): 994 s on one H100.", "DD-r²SCAN relaxation of the perfect supercell, and band edges in the primitive cell, in our DFT code (216 atoms): 21 s on one H100.", "HISS in our DFT code: both charges' relaxations, the points of both curves, and the searches for lower electronic states (216 atoms): 523 s on one H100.", "HISS relaxation of the perfect supercell, and band edges in the primitive cell, in our DFT code (216 atoms): 27 s on one H200.", "r²SCAN in our DFT code: both charges' relaxations, the points of both curves, and the searches for lower electronic states (216 atoms): 3,389 s on 32 vCPUs (AMD EPYC 9755).", "r²SCAN relaxation of the perfect supercell, and band edges in the primitive cell, in our DFT code (216 atoms): 54 s on 32 vCPUs (AMD EPYC 9755)."]}